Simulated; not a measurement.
{"formula": "Pd3P2S8", "space_group": "P-3m1", "property": "relaxed structure and ground state", "method": {"name": "BLYP", "program": "dft", "in_general": "The crystal is relaxed with density functional theory in a plane-wave PAW code, using BLYP, a GGA functional, with spin. DFT starts from a learned potential's guess (PET-MAD or PET-OMat) where that lies near the starting structure, and from the starting structure too where the guess goes far. A few collinear magnetic orders are tried wherever a moment survives, and the relaxation keeps the starting symmetry unless such an order lowers it. All this is at 0 K, for perfectly ordered crystals, without zero-point energy, spin–orbit coupling, a Hubbard U or long-range dispersion forces."}, "caution": "Some of these results are doubtful; see the notes after them.", "structure": {"cell": {"a": 7.506, "c": 14.803}, "sites": [["Pd", "3e", 0.5, 0, 0], ["P", "2d", "1/3", "2/3", 0.1613], ["S", "2d", "1/3", "2/3", 0.2911], ["S", "6i", 0.1902, 0.8098, 0.0866]], "relaxed_in": "BLYP", "starting_structure": "a measured one from the Crystallography Open Database", "before_relaxation": {"space_group": "P-3m1", "cell": {"a": 6.836, "c": 7.239}, "sites": [["Pd", "3e", 0.5, 0, 0], ["P", "2d", "1/3", "2/3", 0.3], ["S", "2d", "1/3", "2/3", 0.58], ["S", "6i", 0.174, 0.826, 0.177]]}}, "values": {"volume_Å3_per_atom": 55.56, "density_g_per_cm3": 1.47, "formation_energy_eV_per_atom": -0.349, "band_gap_eV": 1.7, "least_direct_gap_eV": 1.75, "magnetic_order": "none"}, "measured": ["The calculation began from the structure of COD 1527147 (Bither et al., Journal of Solid State Chemistry 3, 300, 1971)."], "notes_on_the_results": {"notes": ["Relaxed Pd₃P₂S₈: space group P-3m1, 13 atoms in the primitive cell, 55.56 Å³ per atom, 1.47 g/cm³", "Neighbours: Pd has 4 S at 2.40 Å [PdS₄ square, angles 84 to 96°]. P has 4 S (1 at 1.92 and 3 at 2.16 Å). S1 has 1 P at 1.92 Å. S2 has 1 P at 2.16 Å and 2 Pd at 2.40 Å. The shortest Pd–Pd distance is 3.75 Å.", "The strongest bonds, judged by their lengths, form layers, and the shortest contact between those is S–S at 7.55 Å.", "DFT ends in this structure both from the starting structure and from a learned potential's guess.", "Formation energy: −0.349 eV per atom, from fcc Pd (space group Fm-3m, ferromagnetic in BLYP, unlike the real metal), black P (space group Cmce; measured enthalpies start from red P or else from white P, which lies higher) and orthorhombic S₈ (space group Fddd).", "Magnetism: no moments survive from a start with parallel spins.", "Band gap (BLYP): 1.70 eV, indirect, from L to H. At their nearest, the two edges' k-points lie 0.28 Å⁻¹ apart. The least direct gap is 1.75 eV, at H."], "on_the_method": {"caveats": ["Its layers, chains or molecules are all but unbound in this functional, so its volume probably depends on where the relaxation stopped."]}}, "run_times": {"this_calculation": ["BLYP single point, 2 runs (13 atoms, 48 k-points, spin-polarised): 6 to 13 s each on 4 vCPUs (AMD EPYC).", "BLYP relaxation, unconverged (13 atoms, 48 k-points, 30 steps): 69 s on 4 vCPUs (AMD EPYC).", "BLYP relaxation, 4 runs (13 atoms): from 5 s (9 k-points, 2 steps) to 35 s (3×3×3 k-mesh, 20 steps) on 4 vCPUs (AMD EPYC), summing to 66 s.", "BLYP relaxation (13 atoms, 75 k-points, 2 steps): 5 s on 16 vCPUs (AMD EPYC).", "BLYP single point with band energies, 2 runs (13 atoms, 18 k-points): 13 s (bands at 33 k-points) and 15 s (bands at 38 k-points) on 4 vCPUs (AMD EPYC).", "Together these used 13 vCPU-minutes."]}}